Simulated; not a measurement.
{"formula": "LiTlZrSe3", "space_group": "P2_1/m", "property": "orbital make-up of the electronic states", "method": {"name": "r²SCAN+rVV10, with Löwdin's projections of the states", "program": "our DFT code", "known_error": "In our tests on 61 crystals, our DFT code and VASP agreed within 0.05 eV on a centre and 1 point on a share nine times in ten, but another choice of orbitals often changes a share by 10 to 60% of itself, and typically moves a centre by 0.1 eV, or by 0.3 for an early metal's d and 0.7 for a metal's p."}, "notes": ["Our DFT code projects the states on free atoms' orbitals, made orthogonal by Löwdin's method, and our own script averages over energy, so counts and shares are approximate.", "A shell's centre is the mean energy of the middle 80% of its filled states, over all its element's atoms, and its marks are the means around their 10% and 90% points. Its count includes its share of the bonds, so a formally empty shell has one too.", "Energies are from the valence-band top, and states are counted down to −17 eV. A shell may have gaps between its marks, so its centre is a mean and needn't be a level. Weight in a distant band can pull a mark far out, and the centre too.", "The shares of the highest filled and the lowest empty state are means over any states that are degenerate with them. Those within 0.3 eV can differ, since a flatter band nearby can outweigh that state.", "The rest of the states lies in shells that aren't named, such as most elements' outer s, or in no orbital, as between the atoms. Most metals' empty p shells aren't projected on, so their neighbours' counts and shares take in part of that weight.", "These states are calculated without spin–orbit coupling, which would split Se 4p and Tl 6p.", "The remaining notes are on the crystal's structure and ground state.", "Without spin–orbit coupling, a narrow gap in r²SCAN+rVV10 of a compound of Sb, Te, Hg or Tl can be too wide as well as too narrow."], "values": {"filled_shells": {"Tl 6s": {"electrons_per_atom": 1.9, "centre_eV": -4.54, "lower_mark_eV": -5.9, "upper_mark_eV": -1.2}, "Tl 6p": {"electrons_per_atom": 0.9, "centre_eV": null, "lower_mark_eV": null, "upper_mark_eV": -1.5}, "Zr 4d": {"electrons_per_atom": 2.6, "centre_eV": null, "lower_mark_eV": null, "upper_mark_eV": -1.4}, "Se 4p": {"electrons_per_atom": 4.7, "centre_eV": -2.28, "lower_mark_eV": -4.0, "upper_mark_eV": -0.9}}, "shares_within_0.3_eV_of_the_valence_band_top_percent": {"Se 4p": 78, "Tl 6s": 15, "Zr 4d": 4, "Tl 6p": 1, "the rest": 2}, "shares_within_0.3_eV_of_the_conduction_band_bottom_percent": {"Zr 4d": 78, "Se 4p": 13, "Tl 6p": 2, "the rest": 7}, "shares_of_the_highest_filled_state_percent": {"Se 4p": 77, "Tl 6s": 19, "Zr 4d": 2, "Tl 6p": 1, "the rest": 2}, "shares_of_the_lowest_empty_state_percent": {"Zr 4d": 81, "Se 4p": 10, "Tl 6p": 2, "the rest": 7}}, "structure": {"cell": {"a": 8.693, "b": 3.936, "c": 9.276, "beta": 107.16}, "sites": [["Li", "2e", 0.0735, 0.25, 0.1027], ["Tl", "2e", 0.2131, 0.25, 0.7601], ["Zr", "2e", 0.6793, 0.25, 0.6551], ["Se", "2e", 0.1233, 0.25, 0.3814], ["Se", "2e", 0.5398, 0.25, 0.3452], ["Se", "2e", 0.7759, 0.25, 0.9491]], "relaxed_in": "r²SCAN+rVV10", "starting_structure": "a calculated one from the Alexandria database"}, "ground_state": {"method": "r²SCAN+rVV10", "program": "our DFT code", "energy_above_hull_meV_per_atom": 40, "magnetic_order": "none"}, "notes_on_the_results": {"notes": ["Part of Tl 6p lies far down, among the s bands, which pull its lower mark down to −12.6 eV, and can pull its centre too, which comes out at −4.65 eV, so neither is given as a value.", "Part of Zr 4d lies far down, among the s bands, which pull its lower mark down to −8.9 eV, and can pull its centre too, which comes out at −2.99 eV, so neither is given as a value."]}, "run_times": {"this_property": ["Our DFT code, r²SCAN+rVV10 single point with density of states (12 atoms, 63 k-points, 686-point k-mesh for the density of states): 47 s on 16 vCPUs (Intel Xeon)."]}}